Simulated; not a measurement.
{"formula": "Au5ZnSb", "space_group": "P4/mmm", "property": "electric field gradients and quadrupole couplings", "method": {"name": "r²SCAN", "program": "dft", "known_error": "These runs use's own PAW data, which differ from the ground state's."}, "notes": ["The gradients are for atoms at rest. Vzz is the tensor's principal value of largest size. A coupling is the size of eQVzz/h, for the isotope's tabulated quadrupole moment Q (Stone, IAEA, INDC(NDS)-0833, 2021). A site's number counts its element's sites in the structure's order.", "Spin–orbit coupling is left out, which can move the gradients at and beside Au and Sb. In our tests it moved some heavy elements' by next to nothing, and Bi's in Bi₂Se₃ by over half."], "caution": "Some of these results are doubtful; see the notes after them.", "structure": {"cell": {"a": 4.035, "c": 8.278}, "sites": [["Au", "1a", 0, 0, 0], ["Au", "4i", 0, 0.5, 0.2472], ["Zn", "1c", 0.5, 0.5, 0], ["Sb", "1b", 0, 0, 0.5]], "relaxed_in": "r²SCAN", "starting_structure": "a calculated one from the Alexandria database"}, "values": {"sites": {"Au1": {"Vzz_1e21_V_per_m2": -8.9, "asymmetry": 0.0, "Vzz_axis": "along c", "isotope": "197Au", "quadrupole_coupling_size_MHz": 118, "highest_NQR_line_MHz": 58.8}, "Au2": {"Vzz_1e21_V_per_m2": 5.91, "asymmetry": 0.29, "Vzz_axis": "along c", "isotope": "197Au", "quadrupole_coupling_size_MHz": 78.2, "highest_NQR_line_MHz": 39.6}, "Zn": {"Vzz_1e21_V_per_m2": -0.5, "asymmetry": 0.0, "isotope": "67Zn", "quadrupole_coupling_size_MHz": 1.48, "highest_NQR_line_MHz": 0.444}, "Sb": {"Vzz_1e21_V_per_m2": 7.3, "asymmetry": 0.0, "isotope": "121Sb", "quadrupole_coupling_size_MHz": 95.8, "highest_NQR_line_MHz": 28.7}}}, "ground_state": {"method": "r²SCAN", "program": "dft", "energy_above_hull_meV_per_atom": 79, "magnetic_order": "none"}, "notes_on_the_results": {"notes": ["By Löwdin's projections in the DFT code, Au1's d orbitals hold 9.77 electrons, and dxy + dx²−y² − (dxz + dyz)/2 − dz² is +0.01, with z along the axis of Vzz; Au2's d orbitals hold 9.73 electrons, and dxy + dx²−y² − (dxz + dyz)/2 − dz² is +0.01, with z along the axis of Vzz. These counts move charge from anions to cations, so they compare only between sites with like neighbours, and to about 0.03 electron. A positive imbalance makes Vzz more positive, but uneven p orbitals, which aren't counted, often outweigh it.", "The gradient at Au1 and Au2 is less sure than the known error says. Those of linear gold(I) were 11 to 38% too small, and those of square-planar gold(III) up to 1.9 mm/s off, most of all where the measured one is near zero.", "At Zn and Sb, a coarser mesh of k-points may change the gradient by up to a quarter, or by 0.04 × 10²¹ V/m² where it is small."]}, "run_times": {"this_property": ["r²SCAN single point with electric field gradients (7 atoms, 2,800 k-points): 76 s on 4 vCPUs (Intel Xeon).", "r²SCAN single point with electric field gradients on a coarser k-mesh as a check (7 atoms, 1,352 k-points): 20 s on 4 vCPUs (Intel Xeon).", "r²SCAN single point (7 atoms, 648 k-points): 16 s on 4 vCPUs (AMD EPYC).", "Together these used 7.5 vCPU-minutes."]}}